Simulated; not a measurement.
{"formula": "Sc2MnPdC", "space_group": "P4/mmm", "property": "Bader charges", "method": {"name": "r²SCAN, with Bader's analysis of the density", "program": "our DFT code", "known_error": "In our tests on over 100 crystals, our DFT code's and VASP's mean charges of an element differed by 0.01 e in the median, and by about 0.3 e at most, in perchlorates, where our DFT code's match a calculation with all the electrons."}, "notes": ["A Bader charge is not an oxidation state: in a salt it's usually smaller, and in an alloy it also counts how the atoms share the space.", "Our own script averages the atoms' charges, and gives any maximum of the density on a bond between two like atoms of a non-metal or metalloid to those atoms.", "Electrons between the atoms, as in an electride, count as an atom's unless the density has a maximum there.", "The remaining notes are on the crystal's structure and ground state.", "r²SCAN can give a metal moments that are too large, or that the real one lacks, and can choose the wrong order."], "values": {"mean_charges_e": {"Sc": 1.64, "Mn": 0.49, "Pd": -1.74, "C": -2.03}, "mean_basin_volumes_Å3": {"Sc": 10.7, "Mn": 14.4, "Pd": 28.6, "C": 13.9}}, "structure": {"cell": {"a": 4.508, "c": 3.848}, "sites": [["Sc", "2e", 0, 0.5, 0.5], ["Mn", "1a", 0, 0, 0], ["Pd", "1c", 0.5, 0.5, 0], ["C", "1b", 0, 0, 0.5]], "relaxed_in": "r²SCAN", "starting_structure": "a calculated one from the Alexandria database"}, "ground_state": {"method": "r²SCAN", "program": "our DFT code", "energy_above_hull_meV_per_atom": 0, "magnetic_order": "antiferromagnetic"}, "run_times": {"this_property": ["Our DFT code, r²SCAN single point with Bader charges (10 atoms, 576 k-points, spin-polarised): 38 s on 16 vCPUs (AMD EPYC)."]}}